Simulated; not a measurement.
{"formula": "PbCdF6", "space_group": "R-3", "property": "relaxed structure and formation energy", "method": {"name": "r²SCAN", "program": "dft", "known_error": "On oxides and halides in our tests, it missed measured formation enthalpies by 0.07 eV per atom and volumes by 1% on average. Its competing phases and elements may have used any of our builds. Put on one zero, their energies agreed within 0.13 meV per atom in nine of ten, but about one magnetic run in fifty ended in another state."}, "notes": ["A learned potential took the relaxation's first steps, and DFT finished it. No distortion of lower symmetry was looked for, except any that an order of spins or orbitals brings, so the crystal may be unstable against one.", "The values with spin–orbit coupling rest on a further run, with no atom moved. All the others leave it out. In our tests on four compounds of Pb, formation energies lay 0.12 eV per atom below measured enthalpies on average without the coupling, and 0.03 below with it.", "The hull is built from a list of measured and predicted phases of these elements, in the same method. Most of those were relaxed by a learned potential and then loosely by DFT, which in a few left the potential's cell as it was.", "Without spin–orbit coupling, which lowers free atoms of Tl, Pb, Bi and Po, the cohesive energy is too high.", "The formation energy is relative to fcc Pb, hcp Cd and F₂ molecules.", "Our list of phases has no other structure of this formula, so none was compared.", "The relaxed crystal is itself among the listed phases, one from the Materials Project.", "The gap of a halide in r²SCAN is typically 25 to 35% too narrow, by our tests."], "values": {"formation_energy_eV_per_atom": -2.244, "energy_above_hull_meV_per_atom": 0, "cohesive_energy_eV_per_atom": 3.39, "band_gap_eV": 3.06, "gap_is_direct": true, "least_direct_gap_eV": 3.06, "density_g_per_cm3": 5.76, "volume_Å3_per_atom": 15.63, "magnetic_order": "none", "formation_energy_with_spin_orbit_eV_per_atom": -2.205, "band_gap_with_spin_orbit_eV": 3.06, "least_direct_gap_with_spin_orbit_eV": 3.06, "dimensions_of_bonding": 3, "is_polar": false, "nearest_neighbours_Å": {"Pb–F": 2.08, "Cd–F": 2.22}, "neighbours": {"Pb": "6 F at 2.08 Å [PbF₆ octahedron]", "Cd": "6 F at 2.22 Å [CdF₆ octahedron]", "F": "1 Pb at 2.08 Å and 1 Cd at 2.22 Å (Pb–F–Cd 137°)"}, "shortest_distances_of_other_pairs_Å": {"Pb–Cd": 3.99}, "lowest_mixture_of_other_formulas": [{"formula": "PbF4", "space_group": "I4_1/amd", "share_of_atoms": 0.625, "formation_energy_eV_per_atom": -2.059, "structure_is_from": "OQMD"}, {"formula": "CdF2", "space_group": "Fm-3m", "share_of_atoms": 0.375, "formation_energy_eV_per_atom": -2.495, "structure_is_from": "the Materials Project"}], "energy_above_that_mixture_meV_per_atom": -21}, "structure": {"cell": {"a": 5.315, "c": 15.34}, "sites": [["Pb", "3a", 0, 0, 0], ["Cd", "3b", 0, 0, 0.5], ["F", "18f", 0.0114, 0.3215, 0.0796]], "relaxed_in": "r²SCAN", "before_relaxation": {"source": "a calculated one from the Materials Project", "space_group": "R-3", "cell": {"a": 5.288, "c": 15.336}, "sites": [["Pb", "3a", 0, 0, 0], ["Cd", "3b", 0, 0, 0.5], ["F", "18f", 0.0045, 0.3201, 0.0801]]}}, "notes_on_the_results": {"notes": ["Through its 6 F, Pb shares corners with 6 Cd. Through its 6 F, Cd shares corners with 6 Pb.", "The PbF₄ in the mixture lies 20 meV per atom below a measured form, which is in space group I4/mmm (COD 1528583).", "No moments survive from a start with parallel spins.", "The band gap is direct, at Γ."]}, "run_times": {"relaxation_and_ground_state": ["r²SCAN single point, 3 runs (8 atoms): from 5 s (7×7×7 k-mesh) to 12 s (81 k-points, spin-polarised) on 4 vCPUs, summing to 24 s.", "r²SCAN relaxation (8 atoms, 81 k-points, 5 steps): 10 s on 4 vCPUs (Intel Xeon).", "r²SCAN single point with band energies, 2 runs (8 atoms, 81 k-points): 4 s (bands at 10 k-points) and 11 s (bands at 90 k-points) on 4 vCPUs.", "r²SCAN+SOC single point with band energies (8 atoms, 4×4×4 k-mesh, bands at 9 k-points): 16 s on 4 vCPUs (Intel Xeon).", "Together these used 4.3 vCPU-minutes."]}}